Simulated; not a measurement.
{"material": "amorphous SiO₂/largely crystalline HfO₂ with an oxide layer of 75% Y and 25% Ta", "family": "dipole layers between amorphous silica and largely crystalline hafnia", "design": {"dopant": "Y", "codopant": "Ta", "share": 25}, "added_cations_1e14_per_cm2": {"Ta": 1.81, "Y": 5.44}, "method": "Learned potentials made this structure. NEP89 quenched the two films, and PET-MAD relaxed them, and then, with every mass set to 25 u, melted the middle of the stack at 5000 K, held it at 3200 K for 4.5 ps, cooled it to 1400 K in 9 ps and then to 100 K, and relaxed it. r²SCAN at 500 eV (PAW, Γ point, dipole correction) then relaxed it for up to 12 steps, towards 0.12 eV/Å. Atoms tagged 0 stayed where the potentials put them, and those tagged 2 moved as one body. The undoped stacks' and crystalline oxides' values were calculated beforehand in the DFT code, with the same PAW files. A threshold shift is the vacuum step of a blank, which is the same stack with a layer of HfO₂, less this stack's.", "check_against_measurements": "This method missed its check: for six elements, differences between mean shifts were 0.32 V off, where 0.25 was allowed and predicting no change gives 0.44. That supports a large change's direction, and not its size. The other quantities are unchecked. Measured with Y alone, in other stacks: −0.14 V for 0.1 nm of its oxide, and −0.22 V for 0.7 nm (Zheng et al., IEEE Transactions on Electron Devices, 2022).", "limits": "There is no silicon channel, gate metal or fixed charge, and the layer was put at the interface by hand. The potentials have no explicit long-range electrostatics. PET-MAD's energies favour large dipoles more than r²SCAN's do, so it probably exaggerates differences between layers. The slab's free faces can set its gap. The melt's height is fixed by an assumed volume for each oxide, which the added thickness mostly repeats.", "note": "This is one small glass. Its step scatters from glass to glass by 0.6 to 1.2 V, depending on the layer, so only the mean of many is a prediction. A state's shares are as the DFT code divides it among the atoms, and another division would give other shares.", "zero_of_the_shifts": "The blank only adds HfO₂ to HfO₂, which should shift nothing, yet its vacuum step lies 0.26 ± 0.05 V from that of the stack with no layer, for an unknown cause. So the zero of these shifts is unsure by about that much, and those from the blank were mostly more negative than the measured ones. This layer's mean shift is negative from the blank and positive from the stack with no layer, so the calculation doesn't show which way it moves a threshold.", "threshold_shift_of_all_cells_V": {"mean": -0.205, "standard_error": 0.072, "cells": 128, "mean_from_the_stack_with_no_layer": 0.06}, "r2SCAN": {"vacuum_step_hafnia_less_silica_eV": -0.77, "slab_gap_eV": 3.536, "highest_filled_state_shares": {"O": 0.94, "Si": 0.0, "Hf": 0.04, "Ta": 0.0, "Y": 0.02}, "lowest_empty_state_shares": {"O": 0.36, "Si": 0.02, "Hf": 0.05, "Ta": 0.56, "Y": 0.01}, "threshold_shift_V": -1.233, "largest_force_left_eV_per_angstrom": 0.093, "dopants": {"Ta": {"effective_coordination_number": 5.11, "oxygen_bond_angstrom": 1.945, "share_of_its_oxygens_on_Si": 0.6, "share_of_its_oxygens_on_Hf": 0.3}, "Y": {"effective_coordination_number": 5.21, "oxygen_bond_angstrom": 2.272, "share_of_its_oxygens_on_Si": 0.43, "share_of_its_oxygens_on_Hf": 0.71}}, "Si_O_Si_bridges": 38, "oxygens_on_one_Si": 20, "O_O_bonds": 0}, "structure_from_the_learned_potentials": {"cell_angstrom": [10.5, 10.5, 30.0], "elements": "O O Si O Si Si Si O O O O Si O O O O O O O Si O Si O Si O Si Si O O Si O Si O O O O O Si O O Si O Si Si O O Si O O O O Si Si O O O Si O Si O O O O O O O O Si O Si Si O Hf O O Hf O Hf O O Hf O Hf O O O O O Hf Hf O O Hf O O O O Hf O O Hf O O O O O O O Hf Hf O O O O Hf O Hf O Hf Hf O O Hf Hf Hf O O Hf O O Hf O Hf O O O O Hf O Hf O O O O O Ta Y O O O Y O Ta O O Y O Y O O Y O O Y O O", "tags": "0111000110110110100101010110110110111100010001011111101100011000100111012211111112222121122112112121121111221221212222211222112122222111221121211111111111111111111111", "positions_angstrom": [[1.367, 3.552, 9.223], [2.34, 4.445, 11.498], [6.865, 4.919, 9.786], [1.171, 1.444, 13.748], [2.68, 0.043, 7.427], [1.785, 3.06, 7.726], [7.221, 2.867, 6.111], [2.636, 8.541, 13.657], [10.446, 7.993, 11.878], [1.906, 1.447, 7.659], [6.17, 5.899, 10.864], [3.626, 9.164, 12.503], [5.672, 4.278, 8.814], [3.631, 3.142, 16.465], [5.061, 8.884, 13.341], [3.459, 10.0, 8.773], [5.907, 8.292, 16.262], [0.466, 3.497, 6.801], [2.461, 7.602, 8.753], [1.926, 0.916, 12.44], [6.526, 1.433, 5.71], [3.308, 4.552, 12.795], [8.234, 2.994, 7.463], [7.902, 9.416, 10.592], [9.153, 5.465, 6.734], [6.403, 9.961, 13.211], [9.059, 6.675, 17.496], [6.089, 9.77, 6.944], [8.34, 7.854, 10.523], [8.633, 0.358, 17.98], [8.081, 5.749, 9.052], [0.078, 9.398, 11.056], [10.359, 3.167, 11.3], [5.876, 3.805, 6.324], [1.92, 6.444, 18.045], [1.197, 10.112, 11.891], [6.085, 0.992, 13.253], [1.395, 3.314, 10.801], [10.291, 7.312, 8.047], [7.688, 7.738, 7.522], [4.943, 3.433, 7.635], [6.873, 5.688, 14.779], [8.811, 6.591, 7.854], [9.366, 3.856, 6.581], [3.839, 0.305, 6.28], [3.738, 8.521, 10.997], [5.399, 0.698, 6.676], [2.107, 1.932, 11.208], [9.658, 5.597, 11.17], [8.768, 4.145, 13.159], [5.814, 0.312, 16.123], [9.157, 7.03, 11.662], [9.08, 4.114, 11.549], [5.242, 8.067, 8.734], [7.749, 3.806, 10.67], [3.443, 0.279, 12.606], [3.756, 8.474, 9.305], [8.5, 3.417, 5.192], [6.584, 8.789, 8.111], [7.366, 9.468, 14.416], [8.196, 6.831, 12.975], [1.533, 9.385, 7.131], [3.312, 3.668, 7.424], [7.314, 9.8, 9.16], [7.463, 6.602, 17.642], [0.505, 9.265, 9.524], [5.182, 1.82, 7.867], [1.231, 7.849, 17.652], [6.796, 9.495, 11.731], [6.882, 9.57, 15.99], [1.046, 8.33, 8.31], [9.199, 10.26, 11.053], [8.377, 9.693, 23.274], [4.879, 0.629, 24.801], [3.227, 6.153, 13.171], [5.381, 7.602, 18.302], [3.087, 4.152, 19.203], [6.567, 4.004, 20.45], [7.19, 0.795, 18.621], [4.058, 9.089, 17.842], [10.201, 1.546, 20.827], [10.125, 5.561, 22.992], [1.373, 4.442, 23.278], [3.127, 0.305, 22.989], [3.126, 5.553, 22.983], [1.464, 9.028, 18.706], [10.127, 0.31, 22.982], [6.838, 3.737, 18.447], [2.025, 2.362, 15.338], [6.627, 7.029, 24.374], [1.375, 0.627, 24.802], [1.035, 3.499, 16.745], [6.595, 4.844, 16.744], [1.373, 3.07, 24.752], [1.61, 8.139, 16.049], [1.345, 4.52, 21.221], [4.872, 3.071, 24.756], [9.76, 3.421, 17.573], [3.125, 3.027, 22.796], [9.675, 5.385, 18.347], [6.777, 0.414, 20.605], [8.374, 5.881, 24.808], [5.578, 2.171, 20.27], [8.214, 1.696, 21.099], [1.15, 9.754, 21.173], [9.686, 0.07, 19.224], [10.126, 8.284, 22.795], [6.626, 8.282, 22.791], [7.115, 7.581, 20.862], [10.127, 7.031, 24.38], [4.876, 5.88, 24.797], [6.266, 6.041, 19.97], [10.127, 3.034, 22.794], [8.377, 4.549, 21.193], [3.127, 7.026, 24.371], [3.126, 8.279, 22.787], [10.128, 1.778, 24.376], [6.628, 0.31, 22.984], [6.627, 1.776, 24.379], [2.959, 4.806, 17.332], [8.309, 9.472, 21.195], [8.378, 0.628, 24.802], [1.376, 9.693, 23.273], [3.127, 1.776, 24.38], [10.143, 5.269, 20.445], [2.836, 3.45, 13.899], [8.376, 8.323, 24.748], [3.394, 2.656, 20.512], [4.876, 8.321, 24.745], [8.378, 3.069, 24.75], [4.876, 4.438, 23.277], [6.627, 5.557, 22.986], [8.377, 4.445, 23.28], [2.448, 5.67, 15.545], [5.028, 10.031, 21.198], [8.945, 7.035, 20.473], [1.379, 8.321, 24.746], [4.878, 9.692, 23.274], [4.094, 7.616, 19.862], [10.327, 8.633, 20.24], [1.378, 5.88, 24.803], [1.667, 1.772, 20.822], [6.621, 3.031, 22.799], [8.647, 4.318, 16.053], [4.678, 4.381, 21.212], [8.784, 5.54, 14.503], [3.887, 9.412, 15.793], [3.624, 1.273, 19.015], [6.145, 3.115, 15.962], [4.815, 5.734, 17.308], [5.007, 2.383, 14.36], [9.4, 6.748, 15.911], [1.785, 6.89, 14.411], [4.908, 4.26, 12.843], [10.058, 7.857, 18.044], [3.188, 9.756, 19.882], [9.256, 1.576, 17.128], [2.951, 6.03, 20.643], [8.216, 9.671, 16.926], [0.218, 6.08, 13.878], [5.388, 1.869, 17.778], [6.629, 8.766, 19.38], [10.084, 3.151, 19.549], [5.839, 6.328, 12.848], [3.308, 0.906, 15.364], [0.907, 6.938, 20.493]]}, "structure_after_r2SCAN": {"cell_angstrom": [10.5, 10.5, 30.0], "elements": "O O Si O Si Si Si O O O O Si O O O O O O O Si O Si O Si O Si Si O O Si O Si O O O O O Si O O Si O Si Si O O Si O O O O Si Si O O O Si O Si O O O O O O O O Si O Si Si O Hf O O Hf O Hf O O Hf O Hf O O O O O Hf Hf O O Hf O O O O Hf O O Hf O O O O O O O Hf Hf O O O O Hf O Hf O Hf Hf O O Hf Hf Hf O O Hf O O Hf O Hf O O O O Hf O Hf O O O O O Ta Y O O O Y O Ta O O Y O Y O O Y O O Y O O", "tags": "0111000110110110100101010110110110111100010001011111101100011000100111012211111112222121122112112121121111221221212222211222112122222111221121211111111111111111111111", "positions_angstrom": [[1.367, 3.552, 9.223], [2.277, 4.511, 11.5], [6.86, 4.931, 9.782], [1.157, 1.469, 13.737], [2.68, 0.043, 7.427], [1.785, 3.06, 7.726], [7.221, 2.867, 6.111], [2.569, 8.564, 13.607], [10.467, 8.005, 11.88], [1.906, 1.447, 7.659], [6.159, 5.945, 10.813], [3.575, 9.184, 12.483], [5.672, 4.278, 8.814], [3.575, 3.211, 16.428], [5.008, 8.914, 13.32], [3.459, 10.0, 8.773], [5.813, 8.319, 16.186], [0.466, 3.497, 6.801], [2.461, 7.602, 8.753], [1.913, 0.958, 12.43], [6.526, 1.433, 5.71], [3.282, 4.585, 12.78], [8.234, 2.994, 7.463], [7.912, 9.374, 10.577], [9.153, 5.465, 6.734], [6.387, 9.926, 13.142], [8.982, 6.688, 17.408], [6.089, 9.77, 6.944], [8.434, 7.845, 10.444], [8.507, 0.39, 17.916], [8.081, 5.749, 9.052], [0.069, 9.414, 11.054], [10.342, 3.147, 11.27], [5.876, 3.805, 6.324], [1.865, 6.521, 17.979], [1.191, 10.164, 11.847], [6.113, 0.966, 13.087], [1.382, 3.344, 10.805], [10.291, 7.312, 8.047], [7.688, 7.738, 7.522], [4.943, 3.433, 7.635], [6.817, 5.748, 14.699], [8.811, 6.591, 7.854], [9.366, 3.856, 6.581], [3.839, 0.305, 6.28], [3.722, 8.536, 10.982], [5.399, 0.698, 6.676], [2.138, 1.987, 11.216], [9.678, 5.581, 11.132], [8.76, 4.127, 13.131], [5.775, 0.339, 15.994], [9.193, 7.019, 11.629], [9.075, 4.111, 11.53], [5.242, 8.067, 8.734], [7.731, 3.817, 10.662], [3.425, 0.303, 12.6], [3.756, 8.474, 9.305], [8.5, 3.417, 5.192], [6.584, 8.789, 8.111], [7.337, 9.441, 14.355], [8.169, 6.828, 12.89], [1.533, 9.385, 7.131], [3.312, 3.668, 7.424], [7.314, 9.8, 9.16], [7.389, 6.611, 17.523], [0.505, 9.265, 9.524], [5.182, 1.82, 7.867], [1.135, 7.903, 17.58], [6.788, 9.318, 11.707], [6.816, 9.576, 15.913], [1.046, 8.33, 8.31], [9.174, 10.252, 11.07], [8.239, 9.726, 23.17], [4.741, 0.662, 24.697], [3.188, 6.169, 13.218], [5.245, 7.647, 18.213], [2.954, 4.224, 19.123], [6.414, 4.093, 20.332], [7.061, 0.828, 18.543], [3.951, 9.165, 17.754], [10.088, 1.592, 20.766], [9.986, 5.594, 22.889], [1.234, 4.475, 23.174], [2.989, 0.338, 22.886], [2.987, 5.585, 22.879], [1.344, 9.109, 18.599], [9.989, 0.343, 22.878], [6.681, 3.777, 18.337], [2.011, 2.402, 15.328], [6.488, 7.061, 24.271], [1.236, 0.66, 24.699], [0.965, 3.458, 16.741], [6.478, 4.879, 16.638], [1.234, 3.102, 24.648], [1.528, 8.161, 15.969], [1.22, 4.55, 21.115], [4.733, 3.104, 24.652], [9.671, 3.43, 17.503], [2.986, 3.06, 22.692], [9.592, 5.403, 18.262], [6.627, 0.506, 20.535], [8.236, 5.914, 24.705], [5.456, 2.23, 20.182], [8.116, 1.692, 21.059], [1.005, 9.787, 21.077], [9.562, 0.102, 19.146], [9.987, 8.317, 22.692], [6.487, 8.315, 22.688], [6.98, 7.646, 20.754], [9.988, 7.064, 24.276], [4.738, 5.912, 24.694], [6.124, 6.102, 19.847], [9.989, 3.067, 22.691], [8.225, 4.575, 21.081], [2.989, 7.059, 24.267], [2.988, 8.311, 22.683], [9.989, 1.81, 24.272], [6.489, 0.342, 22.88], [6.489, 1.808, 24.276], [2.867, 4.868, 17.27], [8.166, 9.487, 21.088], [8.239, 0.66, 24.698], [1.238, 9.725, 23.17], [2.988, 1.808, 24.276], [10.006, 5.3, 20.366], [2.854, 3.433, 13.839], [8.237, 8.356, 24.644], [3.251, 2.724, 20.42], [4.737, 8.353, 24.641], [8.24, 3.102, 24.646], [4.737, 4.47, 23.173], [6.489, 5.59, 22.882], [8.238, 4.477, 23.176], [2.158, 5.606, 15.481], [4.907, 10.048, 21.091], [8.796, 7.056, 20.365], [1.24, 8.354, 24.642], [4.739, 9.724, 23.17], [3.962, 7.68, 19.769], [10.173, 8.668, 20.162], [1.24, 5.913, 24.7], [1.562, 1.784, 20.75], [6.483, 3.063, 22.695], [8.562, 4.342, 15.982], [4.531, 4.442, 21.11], [8.724, 5.551, 14.444], [3.814, 9.439, 15.703], [3.504, 1.346, 18.923], [6.054, 3.159, 15.821], [4.704, 5.79, 17.181], [5.004, 2.354, 14.205], [9.383, 6.754, 15.832], [1.659, 6.909, 14.353], [4.884, 4.316, 12.757], [9.964, 7.876, 17.965], [3.05, 9.83, 19.789], [9.114, 1.611, 17.058], [2.806, 6.108, 20.565], [8.128, 9.683, 16.87], [0.111, 6.108, 13.751], [5.257, 1.897, 17.653], [6.514, 8.781, 19.242], [9.959, 3.182, 19.478], [5.801, 6.393, 12.794], [3.304, 0.954, 15.345], [0.76, 6.972, 20.39]]}, "run_times": ["melt and quench of 2 cells with the learned potential PET-MAD, 64 runs (166 atoms): 3,038 to 5,411 s each on 4 vCPUs (AMD EPYC).", "r²SCAN relaxation, 128 runs (166 atoms): 117 to 782 s each on 16 vCPUs (AMD EPYC, Intel Xeon).", "HSE06 single point, 4 runs (166 atoms): 373 to 841 s each on 16 vCPUs (AMD EPYC, Intel Xeon)."]}